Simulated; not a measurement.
{"formula": "Sr2ZrVO6", "space_group": "P-1", "property": "refractive index and optical absorption", "method": {"name": "r²SCAN+U by independent particles, moved to HSE06's gap, without excitons, local fields, phonons or spin–orbit coupling", "program": "dft", "known_error": "We have no test on magnets, and in our tests on 54 other crystals with direct gaps over 1.2 eV, it missed the refractive index measured below the gap by 3% on average."}, "notes": ["HSE06 can hold up moments and open a false gap in a compound that is really a metal, as many with one d electron or a mixed valence are.", "The onsets share the error of HSE06's gap. In our tests on seven magnetic oxides of Ti or V, HSE06's gap was 0.9 to 2.2 eV wider than the measured one.", "The remaining notes are on the crystal's structure and ground state.", "The crystal's structure is within 0.1 Å of space group C2/m.", "r²SCAN+U can choose the wrong magnetic order, or give one to a crystal that really has none.", "A U can give moments to a compound with one d electron that really has none, as it does the metal SrVO₃, and VO₂, whose ions really pair.", "With a U, an order of the d orbitals can distort a crystal far more than it really does."], "caution": "Some of these results are doubtful; see the notes after them.", "structure": {"cell": {"a": 5.59, "b": 5.599, "c": 5.637, "alpha": 119.17, "beta": 119.09, "gamma": 91.09}, "sites": [["Sr", "2i", 0.2512, 0.7506, 0.5016], ["Zr", "1a", 0, 0, 0], ["V", "1e", 0.5, 0.5, 0], ["O", "2i", 0.2234, 0.3024, 0.9963], ["O", "2i", 0.2581, 0.2577, 0.5115], ["O", "2i", 0.2957, 0.7832, 0.9998]], "relaxed_in": "r²SCAN+U (U = 1 eV on V)", "starting_structure": "a calculated one from the Materials Project"}, "values": {"refractive_index_at_long_wavelengths": 2.12, "electronic_permittivity": 4.51, "refractive_index_at_589_nm": 2.2, "refractive_index_at_589_nm_by_polarisation": {"at 36° from b": 2.16, "perpendicular to the ab plane": 2.19, "at 37° from a": 2.26}, "birefringence_at_long_wavelengths": 0.077, "birefringence_at_589_nm": 0.103, "abbe_number": null, "onset_of_direct_absorption_at_1_per_μm_eV": 2.49, "onset_above_band_gap_eV": 0.12, "onset_of_direct_absorption_at_10_per_μm_eV": 4.31, "direct_absorption_at_589_nm_per_μm": 0, "efficiency_of_an_ideal_solar_cell_0.5_μm_thick_by_direct_absorption_percent": 9.4}, "ground_state": {"method": "r²SCAN+U", "program": "dft", "energy_above_hull_meV_per_atom": 21, "magnetic_order": "antiferromagnetic"}, "notes_on_the_results": {"notes": ["Every transition is moved up by 1.43 eV, which makes the least direct gap 2.38 eV, as in HSE06. That is also its band gap.", "The transition across r²SCAN+U's least direct gap is forbidden or nearly so: its Kane energy 2|p|²/m is under 0.01 eV. No transition at that point up to 3.0 eV higher has a mean Kane energy of 1 eV.", "Some polarisation reaches 1 per μm at 2.46 eV, and each has done so by 3.68 eV. But they don't all reach it at once until 3.86 eV.", "Up to 9 eV, the mean ε₂, smoothed, has peaks of 0.27 at 2.7 eV, 3.7 at 5.0 eV, 2.9 at 5.8 eV and 6.7 at 7.9 eV.", "The mean index rises by 0.0821 from 656 to 486 nm, for an Abbe number of 14.7, which doesn't count, since the crystal absorbs at or near those wavelengths.", "Sunlight (AM1.5G) offers 7.9 mA/cm² above the band gap of 2.37 eV, of which a film 500 nm thick on a mirror, with no reflection at its front, absorbs 4.9. With only the radiative loss of a perfect absorber with that gap, a film's efficiency would be 9.4%. That is as uncertain as the absorption near the edge.", "The shift exceeds the gap that it corrects, so the strength of the absorption near the edge is uncertain. Where that absorption is strong, the index is uncertain too, even at long wavelengths. In a magnet one shift for all transitions is crude, and those within an ion's own shell, which colour many such crystals, are missing.", "The remaining notes are on the crystal's structure and ground state.", "The crystal's relaxation began in space group Fm-3m with 10 atoms in the primitive cell, and didn't keep that symmetry."]}, "run_times": {"this_property": ["HSE06 single point with band energies (20 atoms, 36 k-points, bands at 11 k-points, spin-polarised): 1.9 min on 16 vCPUs (AMD EPYC).", "r²SCAN+U single point with independent-particle optics, 2 runs (20 atoms, 192 k-points, spin-polarised): 93 s (1 k-point for the optics, 66 empty bands) and 28 min (97 empty bands) on 16 vCPUs (AMD EPYC).", "Together these used 8.5 vCPU-hours."]}}